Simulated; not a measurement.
{"formula": "CaBi(AsO4)2", "space_group": "I-4", "property": "relaxed structure and formation energy", "method": {"name": "r²SCAN", "program": "dft", "known_error": "On oxides and halides in our tests, it missed measured formation enthalpies by 0.07 eV per atom and volumes by 1% on average. Its competing phases and elements may have used any of our builds. Put on one zero, their energies agreed within 0.13 meV per atom in nine of ten, but about one magnetic run in fifty ended in another state."}, "notes": ["A learned potential took the relaxation's first steps, and DFT finished it. No distortion of lower symmetry was looked for, except any that an order of spins or orbitals brings, so the crystal may be unstable against one.", "The values with spin–orbit coupling rest on a further run, with no atom moved. All the others leave it out. In our tests on four compounds of Pb, formation energies lay 0.12 eV per atom below measured enthalpies on average without the coupling, and 0.03 below with it.", "The hull is built from a list of measured and predicted phases of these elements, in the same method. Most of those were relaxed by a learned potential and then loosely by DFT, which in a few left the potential's cell as it was.", "Without spin–orbit coupling, which lowers free atoms of Tl, Pb, Bi and Po, the cohesive energy is too high.", "The states at the Fermi level are averaged over about 0.1 eV.", "A label such as As1 counts that element's sites, in the structure's order.", "Our list of phases has no other structure of this formula, so none was compared."], "caution": "Some of these results are doubtful; see the notes after them.", "values": {"formation_energy_eV_per_atom": -1.687, "energy_above_hull_meV_per_atom": 73, "cohesive_energy_eV_per_atom": 4.42, "band_gap_eV": 0.0, "states_at_fermi_level_per_eV_per_atom": 0.45, "unenhanced_sommerfeld_coefficient_mJ_per_K2_per_mol_of_atoms": 1.05, "density_g_per_cm3": 6.07, "volume_Å3_per_atom": 12.01, "magnetic_order": "none", "formation_energy_with_spin_orbit_eV_per_atom": -1.64, "band_gap_with_spin_orbit_eV": 0.0, "states_at_fermi_level_with_spin_orbit_per_eV_per_atom": 0.44, "dimensions_of_bonding": 3, "is_polar": false, "nearest_neighbours_Å": {"As–O": 1.7, "Bi–O": 2.35, "Ca–O": 2.37}, "neighbours": {"Ca": "8 O (4 at 2.37 and 4 at 2.45 Å) [CaO₈ triangular dodecahedron]", "Bi": "8 O (4 at 2.35 and 4 at 2.44 Å) [BiO₈ triangular dodecahedron]", "As1": "4 O at 1.70 Å [AsO₄ tetrahedron, angles 107 to 115°]", "As2": "4 O at 1.70 Å [AsO₄ tetrahedron, angles 106 to 117°]", "O1": "1 As at 1.70 Å, 1 Ca at 2.37 Å and 1 Bi at 2.44 Å", "O2": "1 As at 1.70 Å, 1 Bi at 2.35 Å and 1 Ca at 2.45 Å"}, "shortest_distances_of_other_pairs_Å": {"Ca–Bi": 3.8}, "lowest_mixture_of_other_formulas": [{"formula": "BiAsO4", "space_group": "I4_1/a", "share_of_atoms": 0.5, "formation_energy_eV_per_atom": -1.43, "structure_is_from": "the Materials Project"}, {"formula": "Ca2As2O7", "space_group": "P-1", "share_of_atoms": 0.458, "formation_energy_eV_per_atom": -2.277, "structure_is_by_analogy": true}, {"formula": "O2", "space_group": "C2/m", "share_of_atoms": 0.042, "formation_energy_eV_per_atom": -0.028, "structure_is_from": "the Materials Project"}], "energy_above_that_mixture_meV_per_atom": 73}, "structure": {"cell": {"a": 5.021, "c": 11.433}, "sites": [["Ca", "2a", 0, 0, 0], ["Bi", "2c", 0, 0.5, 0.25], ["As", "2b", 0, 0, 0.5], ["As", "2d", 0, 0.5, 0.75], ["O", "8g", 0.1448, 0.247, 0.4205], ["O", "8g", 0.147, 0.7496, 0.8273]], "relaxed_in": "r²SCAN", "before_relaxation": {"source": "a calculated one from the Alexandria database", "space_group": "I-4", "cell": {"a": 5.1, "c": 11.623}, "sites": [["Ca", "2a", 0, 0, 0], ["Bi", "2c", 0, 0.5, 0.25], ["As", "2b", 0, 0, 0.5], ["As", "2d", 0, 0.5, 0.75], ["O", "8g", 0.1471, 0.2475, 0.4206], ["O", "8g", 0.1477, 0.7494, 0.8281]]}}, "notes_on_the_results": {"notes": ["Through its 8 O, Ca shares edges with 4 Bi, and corners with 8 As. Through its 8 O, Bi shares edges with 4 Ca, and corners with 8 As. Through its 4 O, each As shares corners with 4 Ca and 4 Bi.", "The formation energy is relative to fcc Ca, rhombohedral Bi, black As (not its usual form) and O₂ molecules.", "No moments survive from a start with parallel spins.", "Its Fermi level lies about 0.3 eV below a gap of about 4.3 eV, with 1 hole between them for every 12 atoms.", "By the formula's charges, its Bi has a partly filled s shell, so in the real crystal those ions may split into two valences and open a gap. In our tests BaBiO₃, SrBiO₃ and BiO₂ were metals with one Bi site, but had gaps in lower forms with two."]}, "run_times": {"relaxation_and_ground_state": ["The learned potential PET-MAD, first guess at the structure, which DFT may not use (12 atoms): 15 s on 4 vCPUs (Intel Xeon).", "r²SCAN single point, 4 runs (12 atoms): from 6 s (128 k-points, light settings) to 19 s (75 k-points, spin-polarised) on 4 vCPUs, summing to 50 s.", "r²SCAN relaxation (12 atoms, 256 k-points, 6 steps): 11 s on 16 vCPUs (Intel Xeon).", "r²SCAN single point with band energies (12 atoms, 432 k-points, bands at 231 k-points): 25 s on 16 vCPUs (Intel Xeon).", "r²SCAN single point with density of states (12 atoms, 128 k-points, 1,024-point k-mesh for the density of states): 8 s on 16 vCPUs (AMD EPYC).", "r²SCAN+SOC single point with density of states (12 atoms, 128 k-points, 1,024-point k-mesh for the density of states): 63 s on 16 vCPUs (Intel Xeon).", "Together these used 33 vCPU-minutes."]}}